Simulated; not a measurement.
{"formula": "Ti2MoSn", "space_group": "P4/mmm", "property": "plasma frequency and Fermi velocity", "method": {"name": "r²SCAN", "program": "The DFT code and BoltzTraP2 26.3.1", "known_error": "In our tests on 28 metals, its plasma frequencies missed the measured ones by 13% in the median and were mostly too high, most of all in the magnets Fe and FeSn, at 1.7 and 2.6 times the measured."}, "notes": ["BoltzTraP2 interpolated the bands from 288 irreducible k-points. The sums over the Fermi surface are at 300 K, without spin–orbit coupling. The plasma frequency is Drude's, unscreened. All electrons are taken to have one mean free path λ, which isn't calculated. Correlations that make electrons heavier are left out."], "values": {"plasma_frequency_eV": 3.34, "rms_fermi_velocity_1e5_m_per_s": 3.6, "resistivity_times_mean_free_path_1e-16_ohm_m2": 17.6, "lowest_plasma_frequency_eV": 3.17, "highest_plasma_frequency_eV": 3.65, "resistivity_times_mean_free_path_along_best_axis_1e-16_ohm_m2": 14.2, "resistivity_times_mean_free_path_along_worst_axis_1e-16_ohm_m2": 20.1}, "structure": {"cell": {"a": 3.357, "c": 6.122}, "sites": [["Ti", "2g", 0, 0, 0.2269], ["Mo", "1c", 0.5, 0.5, 0], ["Sn", "1d", 0.5, 0.5, 0.5]], "relaxed_in": "r²SCAN", "starting_structure": "a calculated one from the Open Quantum Materials Database"}, "ground_state": {"method": "r²SCAN", "program": "dft", "energy_above_hull_meV_per_atom": 36, "magnetic_order": "none"}, "notes_on_the_results": {"notes": ["The plasma frequency is 3.17 eV in the ab plane and 3.65 along c, with a root mean square of 3.34. On their own k-mesh, these sums have 0.57 states per eV and atom at the Fermi level.", "The resistivity times λ is 20.1 × 10⁻¹⁶ Ω m² in the ab plane and 14.2 along c, with a harmonic mean of 17.6.", "The remaining notes are on the crystal's structure and ground state.", "The crystal lies 36 meV per atom above another structure of this formula, one built by analogy with a form of Ti₂NbSn, in space group Cmcm."]}, "run_times": {"this_property": ["r²SCAN single point with band energies, 3 runs (4 atoms, 648 k-points): from 11 s (bands at 108 k-points) to 13 s (bands at 288 k-points) on 4 vCPUs (AMD EPYC), summing to 36 s.", "BoltzTraP2, band interpolation and Boltzmann transport, 2 runs (4 atoms, 6 bands): 4 s (108 irreducible k-points) and 5 s (288 irreducible k-points) on 4 vCPUs (Intel Xeon).", "Together these used 3.0 vCPU-minutes."]}}